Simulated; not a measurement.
{"formula": "La3Pt2Ga3", "space_group": "P-62m", "property": "relaxed structure and formation energy", "method": {"name": "r²SCAN", "program": "our DFT code", "known_error": "On alloys and other crystals with few anions or none in our tests, it missed measured formation enthalpies by 0.05 eV per atom and volumes by 1.5% on average. Its competing phases and elements may have used any of our builds. Put on one zero, their energies agreed within 0.13 meV per atom in nine of ten, but about one magnetic run in fifty ended in another state."}, "notes": ["DFT took every step of the relaxation. No distortion of lower symmetry was looked for, except any that an order of spins or orbitals brings, so the crystal may be unstable against one.", "The values with spin–orbit coupling rest on a further run, with no atom moved. All the others leave it out. In our tests on six compounds, our DFT code and VASP differed by 0.01 eV per atom on average in the coupling's effect on the formation energy.", "The hull is built from a list of measured and predicted phases of these elements, in the same method. Most of those were relaxed by a learned potential and then loosely by DFT, which in a few left the potential's cell as it was.", "In our tests the cohesive energies of 22 transition metals missed by 0.4 eV per atom on average, and a compound carries its elements' errors in proportion.", "The states at the Fermi level are averaged over about 0.1 eV.", "The formation energy is relative to double hcp La, fcc Pt and α-Ga.", "Our list of phases has no other structure of this formula, so none was compared."], "caution": "Some of these results are doubtful; see the notes after them.", "structure": {"cell": {"a": 7.471, "c": 3.986}, "sites": [["La", "3f", 0.4029, 0, 0], ["Pt", "2d", "1/3", "2/3", 0.5], ["Ga", "3g", 0.7765, 0, 0.5]], "relaxed_in": "r²SCAN", "before_relaxation": {"source": "a guess, made by putting other elements into a known structure and scaling its cell", "space_group": "P-62m", "cell": {"a": 7.659, "c": 3.783}, "sites": [["La", "3f", 0.4191, 0, 0], ["Pt", "2d", "1/3", "2/3", 0.5], ["Ga", "3g", 0.7715, 0, 0.5]]}}, "values": {"formation_energy_eV_per_atom": -0.887, "energy_above_hull_meV_per_atom": 160, "cohesive_energy_eV_per_atom": 4.85, "band_gap_eV": 0.0, "states_at_fermi_level_per_eV_per_atom": 0.69, "unenhanced_sommerfeld_coefficient_mJ_per_K2_per_mol_of_atoms": 1.62, "density_g_per_cm3": 8.76, "volume_Å3_per_atom": 24.08, "magnetic_order": "none", "formation_energy_with_spin_orbit_eV_per_atom": -0.868, "band_gap_with_spin_orbit_eV": 0.0, "states_at_fermi_level_with_spin_orbit_per_eV_per_atom": 0.69, "dimensions_of_bonding": 3, "is_polar": false, "nearest_neighbours_Å": {"Ga–Ga": 2.89, "Pt–Ga": 2.99, "La–Pt": 3.02}, "neighbours": {"La": "4 Pt at 3.02 Å, 6 Ga (4 at 3.29 and 2 at 3.43 Å) and 6 La (4 at 3.94 and 2 at 3.99 Å)", "Pt": "3 Ga at 2.99 Å and 6 La at 3.02 Å", "Ga": "2 Ga at 2.89 Å, 2 Pt at 2.99 Å and 6 La (4 at 3.29 and 2 at 3.43 Å)"}, "shortest_distances_of_other_pairs_Å": {"Pt–Pt": 3.99}, "lowest_mixture_of_other_formulas": [{"formula": "LaGa2", "space_group": "P6/mmm", "share_of_atoms": 0.375, "formation_energy_eV_per_atom": -0.819, "structure_is_from": "the Materials Project"}, {"formula": "LaPtGa", "space_group": "Pnma", "share_of_atoms": 0.375, "formation_energy_eV_per_atom": -1.123, "structure_is_from": "the Materials Project"}, {"formula": "LaPt", "space_group": "Cmcm", "share_of_atoms": 0.25, "formation_energy_eV_per_atom": -1.273, "structure_is_from": "the Materials Project"}], "energy_above_that_mixture_meV_per_atom": 160, "lower_form_from_a_second_start": {"space_group": "P-62m", "cell": {"a": 7.645, "c": 4.017}, "sites": [["La", "3f", 0.349, 0, 0], ["Pt", "2d", "1/3", "2/3", 0.5], ["Ga", "3g", 0.6747, 0, 0.5]]}}, "notes_on_the_results": {"notes": ["In a separate calculation of its elastic constants at 0 K, a strain lowered the structure's energy, so it came out mechanically unstable. These values are for it undistorted.", "Started from a learned potential's guess instead, DFT relaxes the crystal into another form, with space group P-62m and 25.42 Å³ per atom, which is 17 meV per atom lower, and which the energy above the hull doesn't count.", "Neighbours in that form: La has 6 Ga (2 at 3.20 and 4 at 3.27 Å), 4 Pt at 3.20 Å and 2 La at 4.02 Å. Pt has 3 Ga at 2.58 Å and 6 La at 3.20 Å. Ga has 2 Pt at 2.58 Å (118° apart) and 6 La (2 at 3.20 and 4 at 3.27 Å).", "The other values and the later notes are of the crystal, and not of that form.", "No lower state came from starting with parallel or opposed spins."]}, "run_times": {"relaxation_and_ground_state": ["The learned potential PET-MAD, first guess at the structure, which DFT may not use (8 atoms): 17 s on 4 vCPUs (AMD EPYC).", "Our DFT code, r²SCAN single point, 22 runs: from 10 s (8 atoms, 225 k-points, light settings) to 49 s (16 atoms, 5×5×5 k-mesh, spin-polarised, light settings) on 4 vCPUs (AMD EPYC), summing to 7.4 min.", "Our DFT code, r²SCAN single point, 6 runs (16 atoms, spin-polarised, light settings): from 29 s (5×5×5 k-mesh) to 34 s (180 k-points) on 16 vCPUs (AMD EPYC), summing to 3.2 min.", "Our DFT code, r²SCAN relaxation, 3 runs (8 atoms, 5 steps): from 14 s (112 k-points) to 21 s (225 k-points) on 4 vCPUs (AMD EPYC), summing to 54 s.", "Our DFT code, r²SCAN single point with band energies (8 atoms, 270 k-points, bands at 128 k-points): 37 s on 4 vCPUs (AMD EPYC).", "Our DFT code, r²SCAN single point with density of states (8 atoms, 128 k-points, 1,024-point k-mesh for the density of states): 23 s on 4 vCPUs (AMD EPYC).", "Our DFT code, r²SCAN+SOC single point with density of states (8 atoms, 128 k-points, 1,024-point k-mesh for the density of states): 31 s on 16 vCPUs (AMD EPYC).", "Together these used 98 vCPU-minutes."]}}